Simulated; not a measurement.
{"formula": "Fr2RaAm2O7", "space_group": "I4/mmm", "property": "relaxed structure and formation energy", "method": {"name": "r²SCAN", "program": "dft", "known_error": "On compounds of Pa to Cm in our tests, with or without rVV10, it missed over 50 measured formation enthalpies by 0.07 to 0.08 eV per atom and 147 volumes by 2.2% on average."}, "notes": ["DFT took every step of the relaxation. No distortion of lower symmetry was looked for, except any that an order of spins or orbitals brings, so the crystal may be unstable against one.", "The values with spin–orbit coupling rest on a further run, with no atom moved and the spins started along c. All the others leave it out. With Pa to Cm we haven't tested the coupling's effect on the formation energy against measurement, and it can differ much between functionals and between programs.", "The hull is built from a list of measured and predicted phases of these elements, in the same method. Most of those were relaxed by a learned potential and then loosely by DFT, which in a few left the potential's cell as it was.", "The density takes Am's mass number as 243.", "A label such as O1 counts that element's sites, in the structure's order.", "Our list of phases has no other structure of this formula, so none was compared.", "Nearly all the compounds of Am, Fr and Ra from which the hull is built are copies of like elements' compounds, so a missing competing phase is likelier than usual.", "A partly filled 5f shell has several states in r²SCAN, and a calculation can end in one that is up to 0.1 eV per atom above the lowest, with another gap and another ranking of the magnetic orders. In our tests against measurement, r²SCAN bound trivalent americium too weakly, by about 0.8 eV for each Am atom, and tetravalent by 0.4. So it can make americium divalent where it really isn't.", "The moments on americium are the spins alone, without the orbital moment. In trivalent americium, the usual kind, the orbital moment cancels the spin, so americium may really have no moment.", "Its gap is called direct or indirect in the zone of the magnetic cell, which is twice as large as the crystal's primitive cell and folds its bands. r²SCAN puts the filled 5f levels of americium too high and the empty ones too low, so the real gap may be much wider than r²SCAN's, as it was by 1.5 to 2 eV in our tests of three dioxides.", "With spin–orbit coupling a gap in r²SCAN is usually too narrow, so it needn't be nearer the real one than the gap without.", "r²SCAN can choose the wrong magnetic order, or give one to a crystal that really has none."], "caution": "Some of these results are doubtful; see the notes after them.", "values": {"formation_energy_eV_per_atom": -2.482, "energy_above_hull_meV_per_atom": 0, "band_gap_eV": 1.14, "gap_is_direct": true, "least_direct_gap_eV": 1.14, "density_g_per_cm3": 9.06, "volume_Å3_per_atom": 19.39, "magnetic_order": "antiferromagnetic", "kind_of_order_is_decided_in_this_method": true, "net_moment_μB_per_formula_unit": 0.0, "formation_energy_with_spin_orbit_eV_per_atom": -2.581, "band_gap_with_spin_orbit_eV": 0.9, "dimensions_of_bonding": 3, "is_polar": false, "nearest_neighbours_Å": {"Am–O": 1.96, "Ra–O": 2.99, "Fr–O": 3.14}, "neighbours": {"Fr": "9 O (4 at 3.14, 1 at 3.36 and 4 at 3.39 Å)", "Ra": "12 O (8 at 2.99 and 4 at 3.10 Å) [RaO₁₂ cuboctahedron]", "Am": "6 O (1 at 1.96, 1 at 2.16 and 4 at 2.20 Å) [AmO₆ octahedron, uneven bonds, angles 87 to 93°]", "O1": "2 Am at 2.16 Å (180° apart) and 4 Ra at 3.10 Å", "O2": "1 Am at 1.96 Å and 5 Fr (4 at 3.14 and 1 at 3.36 Å)", "O3": "2 Am at 2.20 Å (173° apart), 2 Ra at 2.99 Å and 2 Fr at 3.39 Å"}, "shortest_distances_of_other_pairs_Å": {"Ra–Am": 3.78, "Fr–Am": 3.95}, "lowest_mixture_of_other_formulas": [{"formula": "Fr2AmO4", "space_group": "I4/mmm", "share_of_atoms": 0.583, "formation_energy_eV_per_atom": -2.06, "structure_is_by_analogy": true}, {"formula": "RaAmO3", "space_group": "R-3c", "share_of_atoms": 0.417, "formation_energy_eV_per_atom": -3.024, "structure_is_by_analogy": true}], "energy_above_that_mixture_meV_per_atom": -20}, "structure": {"cell": {"a": 4.387, "c": 24.188}, "sites": [["Fr", "4e", 0, 0, 0.1907], ["Ra", "2a", 0, 0, 0], ["Am", "4e", 0, 0, 0.4106], ["O", "2b", 0, 0, 0.5], ["O", "4e", 0, 0, 0.3297], ["O", "8g", 0, 0.5, 0.0839]], "relaxed_in": "r²SCAN", "before_relaxation": {"source": "a guess, made by putting other elements into another crystal's structure, with its cell estimated from like compounds, by learned potentials and a fit to DFT's volumes", "left_out_as_compressed": true, "compared_with": "the relaxed cell, which is over 3% larger"}}, "notes_on_the_results": {"notes": ["Through its 12 O, Ra shares faces with 4 Ra and 8 Am, and corners with 4 Ra. Through its 6 O, Am shares faces with 4 Ra, and corners with 5 Am (Am–O–Am 173 to 180°). That count leaves out Fr.", "The formation energy is relative to bcc Fr (a calculated form, as the solid has never been made), bcc Ra, distorted double hcp Am (antiferromagnetic in r²SCAN, unlike the real metal) and O₂ molecules.", "The relaxed crystal is itself among the listed phases, one built by analogy with a form of Cs₂BaU₂O₇.", "Francium, radium and americium have no stable isotopes, so this crystal is radioactive.", "Its band edges weren't searched for again with spin–orbit coupling, so its gap with that may be too wide."]}, "run_times": {"relaxation_and_ground_state": ["r²SCAN single point, 9 runs (spin-polarised): from 31 s (12 atoms, 49 k-points) to 61 s (12 atoms, 243 k-points) on 4 vCPUs (Intel Xeon), summing to 7.5 min.", "r²SCAN single point, 13 runs (spin-polarised): from 22 s (12 atoms, 49 k-points) to 84 s (24 atoms, 64 k-points, light settings) on 16 vCPUs, summing to 11 min.", "r²SCAN relaxation, 2 runs (spin-polarised): 65 s (12 atoms, 100 k-points, 7 steps) and 91 s (24 atoms, 24 k-points, 6 steps) on 16 vCPUs (Intel Xeon).", "r²SCAN single point with band energies, 7 runs (24 atoms, spin-polarised): from 40 s (100 k-points, bands at 7 k-points) to 1.7 min (100 k-points, bands at 50 k-points) on 16 vCPUs (Intel Xeon), summing to 7.2 min.", "r²SCAN+SOC single point with band energies (24 atoms, 24 k-points, bands at 14 k-points): 8.7 min on 16 vCPUs (Intel Xeon).", "Together these used 8.4 vCPU-hours."]}}